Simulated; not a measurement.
{"formula": "Mg3Bi2", "space_group": "P-3m1", "property": "the elastic constants, and the bulk, shear and Young's moduli, in a hybrid", "method": {"name": "small strains in a hybrid, starting from the crystal as relaxed in B3LYP", "program": "dft", "run_in": "B3LYP", "as_run": ["The DFT code strained the relaxed crystal in B3LYP. Its stresses are corrected for a coarse k-mesh by runs of r²SCAN."], "by_quantity": ["elastic constant C₁₁, elastic constant C₁₂, elastic constant C₁₃, elastic constant C₃₃, elastic constant C₄₄, elastic constant C₆₆: B3LYP; from a calculation that gave no moduli"], "in_general": "The crystal is strained slightly along each independent direction, in the hybrid that relaxed it and its own magnetic order. Each cell's atoms are relaxed on a coarse k-mesh, and r²SCAN's change of stress on a fine one corrects for that, except in a magnetic or correlated insulator, or where a strain nearly closes r²SCAN's gap. The moduli are Hill's means at 0 K. The DFT code relaxes the crystal and each strained cell's atoms, and gives the stresses. Our own scripts combine them and fit the constants.", "caveats": ["Those differ slightly, which adds to the error of any difference between the runs, and can by itself fail a check."]}, "notes": ["The DFT code strained the relaxed crystal in B3LYP. Its stresses are corrected for a coarse k-mesh by runs of r²SCAN."], "caution": "Some of these results are doubtful; see the notes after them.", "values": {"bulk_modulus_in_GPa": null, "shear_modulus_in_GPa": null, "Young's_modulus_in_GPa": null}, "structure": {"cell": {"a": 4.713, "c": 7.499}, "sites": [["Mg", "1a", 0, 0, 0], ["Mg", "2d", "1/3", "2/3", 0.3706], ["Bi", "2d", "1/3", "2/3", 0.7725]], "relaxed_in": "B3LYP", "starting_structure": "a calculated one from the Materials Project"}, "notes_on_the_results": {"notes": ["Elastic constants in GPa (atoms relaxed under strains of about 1%, x along a and y in the plane of a and b): C₁₁ = 64.0, C₁₂ = 32.0, C₁₃ = 16.2, C₃₃ = 70.6, C₄₄ = 5.3, C₁₄ = −11.0.", "The crystal is mechanically unstable, and has no moduli: a strain in the proportions ε₁ = 0.3, ε₂ = −0.3, ε₄ = 1 lowers its energy. That strain's stiffness is so near zero that a small error could reverse this."], "on_the_method": {"caveats": ["The crystal is mechanically unstable, and has no moduli: a strain in the proportions ε₁ = 0.3, ε₂ = −0.3, ε₄ = 1 lowers its energy. That strain's stiffness is so near zero that a small error could reverse this."]}}, "run_times": {"this_calculation": ["r²SCAN relaxation in a fixed cell for the elastic constants, 5 runs (5 atoms, 2,025 k-points): from 24 s (4 steps) to 1.8 min (5 steps) on 16 vCPUs, summing to 4.8 min.", "B3LYP relaxation in a fixed cell for the elastic constants, 4 runs (5 atoms, 75 k-points): from 10 s (2 steps) to 20 s (3 steps) on 16 vCPUs, summing to 60 s.", "r²SCAN single point for the elastic constants, 4 runs (5 atoms, 75 k-points): 14 s each on 4 vCPUs (Intel Xeon), summing to 56 s.", "r²SCAN single point for the elastic constants, 4 runs (5 atoms, 2,025 k-points): 8 to 23 s each on 16 vCPUs, summing to 51 s.", "Together these used 1.8 vCPU-hours."]}}